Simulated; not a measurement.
{"material": "amorphous Ta₀.₈Zn₀.₂O₂.₂ on GaN", "family": "amorphous insulators on GaN and silicon carbide", "design": {"channel": "GaN", "host": "Ta", "guest": "Zn", "share": 0.2, "nitrogen": 0}, "what": "one periodic stack of amorphous Ta₀.₈Zn₀.₂O₂.₂ and GaN(0001), with two interfaces", "formula": "Ga120Ta28Zn7H18N120O86", "method": "Quenched from the melt with the learned potential PET-MAD, and partly relaxed in r²SCAN with the channel's inner planes held. The barriers use this stack's line-up, HSE06 edges for the channel, and dielectric-dependent PBE0 edges for the vibrating glass. The channel is two mirrored halves, whose backs are capped with hydrogen and face each other across a gap.", "check_against_measurements": {"summary": "Barriers for holes were compared with 18 photoemission values from three groups, mostly of simple oxides on GaN. A change of insulator within one group's values was 0.63 eV off, against 1.03 eV for predicting no change, but among the metal oxides alone it was hardly better than predicting no change. Barriers for electrons failed the same check (1.6 eV off, no better than no change), and oxynitrides, the interface's own dipole and the other properties are unchecked.", "properties": {"barrier for holes": {"bar": "missed, with an error in a change of 0.63 eV, where 0.5 was allowed and predicting no change gives 1.03", "least_change_taken_as_resolved": "0.65 eV"}}, "failed": {"barrier for electrons": "an error in a change of 1.63 eV, against a bar of 0.50 and 1.60 for predicting no change"}}, "known_limit": "Against 12 measured cases on GaN and SiC, ten of this method's conduction edges were within about 0.8 eV, as often high as low. MgO's was about 3 eV too low, and that of an oxide of Al and Ti 1.5 eV too high. So a change in the barrier for electrons between insulators was no better than predicting none.", "caveats": ["By our own rule, a cell is partly crystallised if its cations' strongest Bragg peak is over half a perfect crystal's. Glassy ones have 0.15 to 0.4 of it, and some lie between.", "The hybrid's gaps of these glasses can miss those of real films by about 2 eV either way. Silica's is 9.9 eV against a measured 8.9 (Afanas'ev and Stesmans, 2000), and MgO's barriers on GaN are 2.3 eV for holes and 0.1 for electrons, against a measured 1.2 and 2.8 (Supardan and colleagues, 2019)."], "against_photoemission": "This very pair wasn't compared. In the check's Ta₂O₅ on GaN, the insulator's conduction edge over the channel's valence edge is 0.78 eV above one group's measured value, and the barrier for holes is 0.44 eV above one group's measured value. This design may miss by another amount.", "quench_ps": 13.8, "partly_crystallised": false, "strongest_bragg_peak_of_the_cations": 0.291, "barriers_ev": {"electrons": 1.368, "holes": 1.139}, "r2scan_gap_at_one_k_point_ev": 2.317, "largest_force_left_ev_angstrom": 0.181, "structure_from_learned_potential": {"lattice_angstrom": [[9.567, 5.524, 0.0], [-9.567, 5.524, 0.0], [0.0, 0.0, 49.186]], "sites_fractional": [["Ga", 0.9987, 0.4999, 0.5709], ["Ga", 0.1683, 0.8315, 0.5684], ["Ga", 0.9964, 0.0019, 0.5701], ["Ga", 0.1618, 0.3304, 0.5708], ["Ga", 0.3331, 0.664, 0.5685], ["Ga", 0.3262, 0.1602, 0.5727], ["Ga", 0.5008, 0.4969, 0.5704], ["Ga", 0.6618, 0.8297, 0.5704], ["Ga", 0.5006, 0.9989, 0.5671], ["Ga", 0.6687, 0.3342, 0.5706], ["Ga", 0.835, 0.6679, 0.5693], ["Ga", 0.8292, 0.1674, 0.5715], ["N", 0.1654, 0.6629, 0.5565], ["N", 0.3323, 0.0003, 0.5571], ["N", 0.1659, 0.1665, 0.5576], ["N", 0.3318, 0.4956, 0.5577], ["N", 0.4975, 0.8301, 0.5557], ["N", 0.4963, 0.3266, 0.5591], ["N", 0.6673, 0.6647, 0.5572], ["N", 0.8269, 0.9989, 0.5577], ["N", 0.6659, 0.1673, 0.557], ["N", 0.834, 0.5011, 0.5569], ["N", 0.0027, 0.8378, 0.5574], ["N", 0.996, 0.3329, 0.5575], ["Ga", 0.1661, 0.6655, 0.5172], ["Ga", 0.333, 0.0008, 0.5174], ["Ga", 0.1671, 0.1669, 0.518], ["Ga", 0.3329, 0.4988, 0.5178], ["Ga", 0.5, 0.8325, 0.5168], ["Ga", 0.4992, 0.3318, 0.5185], ["Ga", 0.6668, 0.6665, 0.5177], ["Ga", 0.8321, 0.0001, 0.518], ["Ga", 0.6678, 0.1675, 0.5175], ["Ga", 0.8338, 0.5001, 0.5176], ["Ga", 0.0003, 0.8344, 0.5175], ["Ga", 0.9993, 0.3333, 0.518], ["N", 0.0, 0.5, 0.5046], ["N", 0.1667, 0.8333, 0.5046], ["N", 0.0, 0.0, 0.5046], ["N", 0.1667, 0.3333, 0.5046], ["N", 0.3333, 0.6667, 0.5046], ["N", 0.3333, 0.1667, 0.5046], ["N", 0.5, 0.5, 0.5046], ["N", 0.6667, 0.8333, 0.5046], ["N", 0.5, 0.0, 0.5046], ["N", 0.6667, 0.3333, 0.5046], ["N", 0.8333, 0.6667, 0.5046], ["N", 0.8333, 0.1667, 0.5046], ["Ga", 0.0, 0.5, 0.4648], ["Ga", 0.1667, 0.8333, 0.4648], ["Ga", 0.0, 0.0, 0.4648], ["Ga", 0.1667, 0.3333, 0.4648], ["Ga", 0.3333, 0.6667, 0.4648], ["Ga", 0.3333, 0.1667, 0.4648], ["Ga", 0.5, 0.5, 0.4648], ["Ga", 0.6667, 0.8333, 0.4648], ["Ga", 0.5, 0.0, 0.4648], ["Ga", 0.6667, 0.3333, 0.4648], ["Ga", 0.8333, 0.6667, 0.4648], ["Ga", 0.8333, 0.1667, 0.4648], ["N", 0.1667, 0.6667, 0.4518], ["N", 0.3333, 1.0, 0.4518], ["N", 0.1667, 0.1667, 0.4518], ["N", 0.3333, 0.5, 0.4518], ["N", 0.5, 0.8333, 0.4518], ["N", 0.5, 0.3333, 0.4518], ["N", 0.6667, 0.6667, 0.4518], ["N", 0.8333, 1.0, 0.4518], ["N", 0.6667, 0.1667, 0.4518], ["N", 0.8333, 0.5, 0.4518], ["N", 0.0, 0.8333, 0.4518], ["N", 1.0, 0.3333, 0.4518], ["Ga", 0.1667, 0.6667, 0.412], ["Ga", 0.3333, 1.0, 0.412], ["Ga", 0.1667, 0.1667, 0.412], ["Ga", 0.3333, 0.5, 0.412], ["Ga", 0.5, 0.8333, 0.412], ["Ga", 0.5, 0.3333, 0.412], ["Ga", 0.6667, 0.6667, 0.412], ["Ga", 0.8333, 1.0, 0.412], ["Ga", 0.6667, 0.1667, 0.412], ["Ga", 0.8333, 0.5, 0.412], ["Ga", 0.0, 0.8333, 0.412], ["Ga", 1.0, 0.3333, 0.412], ["N", 0.0, 0.5, 0.399], ["N", 0.1667, 0.8333, 0.399], ["N", 0.0, 0.0, 0.399], ["N", 0.1667, 0.3333, 0.399], ["N", 0.3333, 0.6667, 0.399], ["N", 0.3333, 0.1667, 0.399], ["N", 0.5, 0.5, 0.399], ["N", 0.6667, 0.8333, 0.399], ["N", 0.5, 0.0, 0.399], ["N", 0.6667, 0.3333, 0.399], ["N", 0.8333, 0.6667, 0.399], ["N", 0.8333, 0.1667, 0.399], ["Ga", 0.0, 0.5, 0.3592], ["Ga", 0.1667, 0.8333, 0.3592], ["Ga", 0.0, 0.0, 0.3592], ["Ga", 0.1667, 0.3333, 0.3592], ["Ga", 0.3333, 0.6667, 0.3592], ["Ga", 0.3333, 0.1667, 0.3592], ["Ga", 0.5, 0.5, 0.3592], ["Ga", 0.6667, 0.8333, 0.3592], ["Ga", 0.5, 0.0, 0.3592], ["Ga", 0.6667, 0.3333, 0.3592], ["Ga", 0.8333, 0.6667, 0.3592], ["Ga", 0.8333, 0.1667, 0.3592], ["N", 0.1667, 0.6667, 0.3462], ["N", 0.3333, 1.0, 0.3462], ["N", 0.1667, 0.1667, 0.3462], ["N", 0.3333, 0.5, 0.3462], ["N", 0.5, 0.8333, 0.3462], ["N", 0.5, 0.3333, 0.3462], ["N", 0.6667, 0.6667, 0.3462], ["N", 0.8333, 1.0, 0.3462], ["N", 0.6667, 0.1667, 0.3462], ["N", 0.8333, 0.5, 0.3462], ["N", 0.0, 0.8333, 0.3462], ["N", 1.0, 0.3333, 0.3462], ["H", 0.3333, 1.0, 0.3255], ["H", 0.1667, 0.1667, 0.3255], ["H", 0.3333, 0.5, 0.3255], ["H", 0.5, 0.8333, 0.3255], ["H", 0.6667, 0.6667, 0.3255], ["H", 0.6667, 0.1667, 0.3255], ["H", 0.8333, 0.5, 0.3255], ["H", 0.0, 0.8333, 0.3255], ["H", 1.0, 0.3333, 0.3255], ["Ga", 0.0032, 0.5027, 0.0014], ["Ga", 0.1657, 0.8342, 0.0007], ["Ga", 0.0003, 0.0005, 0.0007], ["Ga", 0.1673, 0.3314, 0.0017], ["Ga", 0.3354, 0.6704, 0.9981], ["Ga", 0.3315, 0.169, 0.0002], ["Ga", 0.4926, 0.4975, 0.0003], ["Ga", 0.6659, 0.8381, 0.9995], ["Ga", 0.5014, 0.0065, 0.9999], ["Ga", 0.6659, 0.3357, 0.9995], ["Ga", 0.8291, 0.6665, 0.001], ["Ga", 0.837, 0.17, 0.9995], ["N", 0.1705, 0.67, 0.0127], ["N", 0.3327, 0.0027, 0.0132], ["N", 0.1663, 0.1664, 0.0142], ["N", 0.3305, 0.5032, 0.013], ["N", 0.4987, 0.8376, 0.0124], ["N", 0.4985, 0.3341, 0.0134], ["N", 0.6603, 0.668, 0.0128], ["N", 0.8334, 0.0016, 0.0125], ["N", 0.6714, 0.1717, 0.0127], ["N", 0.8344, 0.5007, 0.0128], ["N", 0.9965, 0.8308, 0.0135], ["N", 0.0021, 0.3352, 0.0139], ["Ga", 0.1681, 0.6674, 0.0526], ["Ga", 0.3336, 0.0007, 0.0527], ["Ga", 0.167, 0.1665, 0.0533], ["Ga", 0.3332, 0.501, 0.0527], ["Ga", 0.4996, 0.8338, 0.0522], ["Ga", 0.4998, 0.3332, 0.0528], ["Ga", 0.6655, 0.667, 0.0525], ["Ga", 0.8333, 0.0003, 0.0524], ["Ga", 0.6677, 0.1676, 0.0524], ["Ga", 0.8332, 0.4997, 0.0527], ["Ga", 0.9996, 0.8329, 0.0529], ["Ga", 0.0001, 0.3332, 0.053], ["N", 0.0, 0.5, 0.0658], ["N", 0.1667, 0.8333, 0.0658], ["N", 0.0, 0.0, 0.0658], ["N", 0.1667, 0.3333, 0.0658], ["N", 0.3333, 0.6667, 0.0658], ["N", 0.3333, 0.1667, 0.0658], ["N", 0.5, 0.5, 0.0658], ["N", 0.6667, 0.8333, 0.0658], ["N", 0.5, 0.0, 0.0658], ["N", 0.6667, 0.3333, 0.0658], ["N", 0.8333, 0.6667, 0.0658], ["N", 0.8333, 0.1667, 0.0658], ["Ga", 0.0, 0.5, 0.1056], ["Ga", 0.1667, 0.8333, 0.1056], ["Ga", 0.0, 0.0, 0.1056], ["Ga", 0.1667, 0.3333, 0.1056], ["Ga", 0.3333, 0.6667, 0.1056], ["Ga", 0.3333, 0.1667, 0.1056], ["Ga", 0.5, 0.5, 0.1056], ["Ga", 0.6667, 0.8333, 0.1056], ["Ga", 0.5, 0.0, 0.1056], ["Ga", 0.6667, 0.3333, 0.1056], ["Ga", 0.8333, 0.6667, 0.1056], ["Ga", 0.8333, 0.1667, 0.1056], ["N", 0.1667, 0.6667, 0.1186], ["N", 0.3333, 1.0, 0.1186], ["N", 0.1667, 0.1667, 0.1186], ["N", 0.3333, 0.5, 0.1186], ["N", 0.5, 0.8333, 0.1186], ["N", 0.5, 0.3333, 0.1186], ["N", 0.6667, 0.6667, 0.1186], ["N", 0.8333, 1.0, 0.1186], ["N", 0.6667, 0.1667, 0.1186], ["N", 0.8333, 0.5, 0.1186], ["N", 0.0, 0.8333, 0.1186], ["N", 1.0, 0.3333, 0.1186], ["Ga", 0.1667, 0.6667, 0.1584], ["Ga", 0.3333, 1.0, 0.1584], ["Ga", 0.1667, 0.1667, 0.1584], ["Ga", 0.3333, 0.5, 0.1584], ["Ga", 0.5, 0.8333, 0.1584], ["Ga", 0.5, 0.3333, 0.1584], ["Ga", 0.6667, 0.6667, 0.1584], ["Ga", 0.8333, 1.0, 0.1584], ["Ga", 0.6667, 0.1667, 0.1584], ["Ga", 0.8333, 0.5, 0.1584], ["Ga", 0.0, 0.8333, 0.1584], ["Ga", 1.0, 0.3333, 0.1584], ["N", 0.0, 0.5, 0.1714], ["N", 0.1667, 0.8333, 0.1714], ["N", 0.0, 0.0, 0.1714], ["N", 0.1667, 0.3333, 0.1714], ["N", 0.3333, 0.6667, 0.1714], ["N", 0.3333, 0.1667, 0.1714], ["N", 0.5, 0.5, 0.1714], ["N", 0.6667, 0.8333, 0.1714], ["N", 0.5, 0.0, 0.1714], ["N", 0.6667, 0.3333, 0.1714], ["N", 0.8333, 0.6667, 0.1714], ["N", 0.8333, 0.1667, 0.1714], ["Ga", 0.0, 0.5, 0.2112], ["Ga", 0.1667, 0.8333, 0.2112], ["Ga", 0.0, 0.0, 0.2112], ["Ga", 0.1667, 0.3333, 0.2112], ["Ga", 0.3333, 0.6667, 0.2112], ["Ga", 0.3333, 0.1667, 0.2112], ["Ga", 0.5, 0.5, 0.2112], ["Ga", 0.6667, 0.8333, 0.2112], ["Ga", 0.5, 0.0, 0.2112], ["Ga", 0.6667, 0.3333, 0.2112], ["Ga", 0.8333, 0.6667, 0.2112], ["Ga", 0.8333, 0.1667, 0.2112], ["N", 0.1667, 0.6667, 0.2242], ["N", 0.3333, 1.0, 0.2242], ["N", 0.1667, 0.1667, 0.2242], ["N", 0.3333, 0.5, 0.2242], ["N", 0.5, 0.8333, 0.2242], ["N", 0.5, 0.3333, 0.2242], ["N", 0.6667, 0.6667, 0.2242], ["N", 0.8333, 1.0, 0.2242], ["N", 0.6667, 0.1667, 0.2242], ["N", 0.8333, 0.5, 0.2242], ["N", 0.0, 0.8333, 0.2242], ["N", 1.0, 0.3333, 0.2242], ["H", 0.3333, 1.0, 0.245], ["H", 0.1667, 0.1667, 0.245], ["H", 0.3333, 0.5, 0.245], ["H", 0.5, 0.8333, 0.245], ["H", 0.6667, 0.6667, 0.245], ["H", 0.6667, 0.1667, 0.245], ["H", 0.8333, 0.5, 0.245], ["H", 0.0, 0.8333, 0.245], ["H", 1.0, 0.3333, 0.245], ["O", 0.8429, 0.0159, 0.6549], ["O", 0.2307, 0.6361, 0.8607], ["O", 0.667, 0.2552, 0.6603], ["Ta", 0.5002, 0.1055, 0.6789], ["O", 0.3364, 0.0375, 0.9219], ["O", 0.516, 0.2883, 0.8326], ["O", 0.7089, 0.3494, 0.6069], ["Ta", 0.5032, 0.1694, 0.9379], ["O", 0.0086, 0.5179, 0.6092], ["Ta", 0.6667, 0.8896, 0.6695], ["O", 0.3576, 0.9769, 0.6502], ["O", 0.097, 0.722, 0.7106], ["Ta", 0.2998, 0.3247, 0.9325], ["Ta", 0.0903, 0.7112, 0.8591], ["O", 0.3574, 0.3884, 0.8945], ["O", 0.4906, 0.293, 0.7581], ["O", 0.9197, 0.8432, 0.7217], ["Ta", 0.6387, 0.5171, 0.9417], ["O", 0.028, 0.8484, 0.8602], ["Ta", 0.9189, 0.6036, 0.7912], ["O", 0.9762, 0.0321, 0.6061], ["O", 0.2143, 0.0259, 0.7444], ["O", 0.9721, 0.6191, 0.8276], ["Ta", 0.9907, 0.2238, 0.842], ["O", 0.3683, 0.6812, 0.9601], ["Ta", 0.0812, 0.0087, 0.8815], ["O", 0.6525, 0.8605, 0.9621], ["O", 0.7455, 0.5103, 0.9119], ["O", 0.3377, 0.6637, 0.6072], ["O", 0.4006, 0.651, 0.895], ["O", 0.2118, 0.4278, 0.7657], ["Zn", 0.3194, 0.4865, 0.732], ["O", 0.2844, 0.6028, 0.7074], ["Ta", 0.675, 0.2522, 0.8252], ["O", 0.3743, 0.9027, 0.6982], ["O", 0.2893, 0.1335, 0.802], ["O", 0.0762, 0.3495, 0.871], ["O", 0.2916, 0.337, 0.7085], ["O", 0.4707, 0.7994, 0.6515], ["O", 0.394, 0.2022, 0.665], ["O", 0.6204, 0.0282, 0.6787], ["O", 0.4803, 0.3309, 0.9254], ["O", 0.5109, 0.8936, 0.9114], ["O", 0.6373, 0.3462, 0.9626], ["O", 0.2312, 0.8506, 0.8272], ["O", 0.0298, 0.9996, 0.9645], ["Zn", 0.4287, 0.1012, 0.7556], ["Ta", 0.3902, 0.8832, 0.8103], ["O", 0.325, 0.5081, 0.6484], ["O", 0.6347, 0.7008, 0.6569], ["O", 0.2562, 0.1231, 0.8634], ["Zn", 0.7333, 0.7104, 0.7108], ["O", 0.6778, 0.8407, 0.7039], ["Ta", 0.2273, 0.0691, 0.6459], ["O", 0.5984, 0.6522, 0.9254], ["O", 0.17, 0.1508, 0.917], ["O", 0.3541, 0.9327, 0.7756], ["O", 0.55, 0.076, 0.81], ["O", 0.1086, 0.1778, 0.8246], ["O", 0.9699, 0.5746, 0.8825], ["O", 0.4848, 0.158, 0.714], ["Ta", 0.244, 0.7231, 0.6907], ["Ta", 0.3232, 0.2394, 0.8326], ["O", 0.1258, 0.319, 0.6074], ["O", 0.9617, 0.0698, 0.8701], ["Ta", 0.5186, 0.7619, 0.9363], ["O", 0.3176, 0.1667, 0.9619], ["O", 0.5054, 0.5023, 0.6077], ["O", 0.2815, 0.1141, 0.6096], ["O", 0.8322, 0.1894, 0.6096], ["Ta", 0.8012, 0.3935, 0.8956], ["O", 0.0735, 0.8712, 0.6448], ["Zn", 0.2804, 0.3609, 0.6719], ["O", 0.0357, 0.5017, 0.9641], ["Zn", 0.1569, 0.4851, 0.6293], ["O", 0.8841, 0.5339, 0.6517], ["O", 0.4593, 0.4676, 0.9627], ["O", 0.4901, 0.9729, 0.6042], ["O", 0.6202, 0.7927, 0.6062], ["O", 0.7795, 0.6348, 0.965], ["O", 0.1688, 0.3191, 0.9635], ["Ta", 0.3904, 0.8094, 0.8798], ["O", 0.184, 0.6854, 0.6526], ["O", 0.2453, 0.8469, 0.8833], ["O", 0.0422, 0.5539, 0.7736], ["O", 0.6449, 0.2252, 0.9112], ["O", 0.7775, 0.3826, 0.7999], ["Ta", 0.1744, 0.5191, 0.791], ["O", 0.1878, 0.802, 0.6059], ["Ta", 0.5993, 0.4829, 0.7519], ["Zn", 0.3319, 0.1986, 0.7148], ["O", 0.8824, 0.2035, 0.9629], ["O", 0.1941, 0.4219, 0.9196], ["O", 0.68, 0.5259, 0.7177], ["O", 0.0173, 0.7878, 0.7817], ["O", 0.1678, 0.8455, 0.9635], ["O", 0.0345, 0.89, 0.9127], ["Ta", 0.0086, 0.6899, 0.6298], ["O", 0.8088, 0.1777, 0.8315], ["O", 0.0722, 0.3961, 0.8182], ["O", 0.3273, 0.4194, 0.8436], ["O", 0.923, 0.3469, 0.9133], ["O", 0.5165, 0.0531, 0.9639], ["Ta", 0.2713, 0.4725, 0.8767], ["O", 0.7467, 0.579, 0.7774], ["O", 0.8824, 0.6877, 0.6057], ["O", 0.1412, 0.1821, 0.6518], ["O", 0.338, 0.6925, 0.8005], ["O", 0.7464, 0.3392, 0.8602], ["O", 0.4812, 0.8814, 0.8474], ["Ta", 0.1568, 0.9796, 0.9427], ["Ta", 0.9758, 0.1619, 0.6302], ["Ta", 0.816, 0.3496, 0.636], ["O", 0.4948, 0.567, 0.7513], ["Ta", 0.0253, 0.356, 0.9448], ["O", 0.1729, 0.0137, 0.6888], ["Zn", 0.1753, 0.9632, 0.7852], ["Ta", 0.0997, 0.8955, 0.7177], ["O", 0.9723, 0.3255, 0.6498], ["Ta", 0.3599, 0.8386, 0.626], ["Ta", 0.5004, 0.6383, 0.629]]}, "structure_after_r2scan": {"lattice_angstrom": [[9.567, 5.524, 0.0], [-9.567, 5.524, 0.0], [0.0, 0.0, 49.186]], "sites_fractional": [["Ga", 0.9996, 0.499, 0.5707], ["Ga", 0.1691, 0.8312, 0.5685], ["Ga", 0.9972, 0.0013, 0.5702], ["Ga", 0.163, 0.3304, 0.5709], ["Ga", 0.334, 0.6631, 0.5688], ["Ga", 0.3262, 0.1585, 0.5726], ["Ga", 0.5026, 0.4972, 0.5706], ["Ga", 0.6622, 0.8295, 0.571], ["Ga", 0.5015, 0.9991, 0.5674], ["Ga", 0.6696, 0.3341, 0.5703], ["Ga", 0.8364, 0.6673, 0.5695], ["Ga", 0.8311, 0.1675, 0.5711], ["N", 0.1667, 0.6626, 0.5566], ["N", 0.3333, 0.9996, 0.5569], ["N", 0.1665, 0.1662, 0.5576], ["N", 0.3336, 0.4957, 0.5578], ["N", 0.4981, 0.83, 0.556], ["N", 0.4966, 0.3263, 0.5591], ["N", 0.6689, 0.6653, 0.5575], ["N", 0.8276, 0.9983, 0.5578], ["N", 0.667, 0.1669, 0.5569], ["N", 0.8352, 0.501, 0.5567], ["N", 0.0038, 0.8375, 0.5575], ["N", 0.9977, 0.3327, 0.5572], ["Ga", 0.1663, 0.6654, 0.5173], ["Ga", 0.3332, 0.0007, 0.5174], ["Ga", 0.1671, 0.1669, 0.5181], ["Ga", 0.3331, 0.4989, 0.5179], ["Ga", 0.5001, 0.8326, 0.517], ["Ga", 0.4991, 0.3318, 0.5185], ["Ga", 0.6671, 0.6668, 0.5179], ["Ga", 0.832, 0.9999, 0.5181], ["Ga", 0.6677, 0.1673, 0.5175], ["Ga", 0.834, 0.5003, 0.5175], ["Ga", 0.0004, 0.8344, 0.5177], ["Ga", 0.9996, 0.3334, 0.5179], ["N", 0.0, 0.5, 0.5046], ["N", 0.1667, 0.8333, 0.5046], ["N", 0.0, 0.0, 0.5046], ["N", 0.1667, 0.3333, 0.5046], ["N", 0.3333, 0.6667, 0.5046], ["N", 0.3333, 0.1667, 0.5046], ["N", 0.5, 0.5, 0.5046], ["N", 0.6667, 0.8333, 0.5046], ["N", 0.5, 0.0, 0.5046], ["N", 0.6667, 0.3333, 0.5046], ["N", 0.8333, 0.6667, 0.5046], ["N", 0.8333, 0.1667, 0.5046], ["Ga", 0.0, 0.5, 0.4648], ["Ga", 0.1667, 0.8333, 0.4648], ["Ga", 0.0, 0.0, 0.4648], ["Ga", 0.1667, 0.3333, 0.4648], ["Ga", 0.3333, 0.6667, 0.4648], ["Ga", 0.3333, 0.1667, 0.4648], ["Ga", 0.5, 0.5, 0.4648], ["Ga", 0.6667, 0.8333, 0.4648], ["Ga", 0.5, 0.0, 0.4648], ["Ga", 0.6667, 0.3333, 0.4648], ["Ga", 0.8333, 0.6667, 0.4648], ["Ga", 0.8333, 0.1667, 0.4648], ["N", 0.1667, 0.6667, 0.4518], ["N", 0.3333, 1.0, 0.4518], ["N", 0.1667, 0.1667, 0.4518], ["N", 0.3333, 0.5, 0.4518], ["N", 0.5, 0.8333, 0.4518], ["N", 0.5, 0.3333, 0.4518], ["N", 0.6667, 0.6667, 0.4518], ["N", 0.8333, 1.0, 0.4518], ["N", 0.6667, 0.1667, 0.4518], ["N", 0.8333, 0.5, 0.4518], ["N", 0.0, 0.8333, 0.4518], ["N", 1.0, 0.3333, 0.4518], ["Ga", 0.1667, 0.6667, 0.412], ["Ga", 0.3333, 1.0, 0.412], ["Ga", 0.1667, 0.1667, 0.412], ["Ga", 0.3333, 0.5, 0.412], ["Ga", 0.5, 0.8333, 0.412], ["Ga", 0.5, 0.3333, 0.412], ["Ga", 0.6667, 0.6667, 0.412], ["Ga", 0.8333, 1.0, 0.412], ["Ga", 0.6667, 0.1667, 0.412], ["Ga", 0.8333, 0.5, 0.412], ["Ga", 0.0, 0.8333, 0.412], ["Ga", 1.0, 0.3333, 0.412], ["N", 0.0, 0.5, 0.399], ["N", 0.1667, 0.8333, 0.399], ["N", 0.0, 0.0, 0.399], ["N", 0.1667, 0.3333, 0.399], ["N", 0.3333, 0.6667, 0.399], ["N", 0.3333, 0.1667, 0.399], ["N", 0.5, 0.5, 0.399], ["N", 0.6667, 0.8333, 0.399], ["N", 0.5, 0.0, 0.399], ["N", 0.6667, 0.3333, 0.399], ["N", 0.8333, 0.6667, 0.399], ["N", 0.8333, 0.1667, 0.399], ["Ga", 0.0, 0.5, 0.3592], ["Ga", 0.1667, 0.8333, 0.3592], ["Ga", 0.0, 0.0, 0.3592], ["Ga", 0.1667, 0.3333, 0.3592], ["Ga", 0.3333, 0.6667, 0.3592], ["Ga", 0.3333, 0.1667, 0.3592], ["Ga", 0.5, 0.5, 0.3592], ["Ga", 0.6667, 0.8333, 0.3592], ["Ga", 0.5, 0.0, 0.3592], ["Ga", 0.6667, 0.3333, 0.3592], ["Ga", 0.8333, 0.6667, 0.3592], ["Ga", 0.8333, 0.1667, 0.3592], ["N", 0.1667, 0.6667, 0.3462], ["N", 0.3333, 1.0, 0.3462], ["N", 0.1667, 0.1667, 0.3462], ["N", 0.3333, 0.5, 0.3462], ["N", 0.5, 0.8333, 0.3462], ["N", 0.5, 0.3333, 0.3462], ["N", 0.6667, 0.6667, 0.3462], ["N", 0.8333, 1.0, 0.3462], ["N", 0.6667, 0.1667, 0.3462], ["N", 0.8333, 0.5, 0.3462], ["N", 0.0, 0.8333, 0.3462], ["N", 1.0, 0.3333, 0.3462], ["H", 0.3333, 1.0, 0.3255], ["H", 0.1667, 0.1667, 0.3255], ["H", 0.3333, 0.5, 0.3255], ["H", 0.5, 0.8333, 0.3255], ["H", 0.6667, 0.6667, 0.3255], ["H", 0.6667, 0.1667, 0.3255], ["H", 0.8333, 0.5, 0.3255], ["H", 0.0, 0.8333, 0.3255], ["H", 1.0, 0.3333, 0.3255], ["Ga", 0.0035, 0.502, 0.0012], ["Ga", 0.1662, 0.8335, 0.001], ["Ga", 0.0012, 0.0003, 0.0009], ["Ga", 0.1682, 0.3316, 0.0017], ["Ga", 0.3373, 0.6703, 0.9981], ["Ga", 0.3319, 0.1681, 0.0004], ["Ga", 0.4936, 0.4968, 0.0002], ["Ga", 0.6669, 0.8378, 0.9998], ["Ga", 0.5018, 0.0056, 0.0003], ["Ga", 0.6662, 0.3348, 0.9996], ["Ga", 0.8297, 0.6654, 0.0008], ["Ga", 0.837, 0.1689, 0.0], ["N", 0.1713, 0.6689, 0.0125], ["N", 0.333, 0.0021, 0.0133], ["N", 0.1671, 0.1668, 0.0142], ["N", 0.3318, 0.503, 0.0129], ["N", 0.4996, 0.8371, 0.0126], ["N", 0.4991, 0.3337, 0.0134], ["N", 0.6612, 0.6671, 0.0126], ["N", 0.8344, 0.0012, 0.0128], ["N", 0.6717, 0.1713, 0.0129], ["N", 0.8349, 0.4999, 0.0128], ["N", 0.9968, 0.8301, 0.0134], ["N", 0.0031, 0.335, 0.0138], ["Ga", 0.1681, 0.6671, 0.0525], ["Ga", 0.3335, 0.0007, 0.0528], ["Ga", 0.167, 0.1667, 0.0533], ["Ga", 0.3333, 0.501, 0.0527], ["Ga", 0.4996, 0.8336, 0.0524], ["Ga", 0.4998, 0.3332, 0.0528], ["Ga", 0.6655, 0.6668, 0.0525], ["Ga", 0.8334, 0.0002, 0.0526], ["Ga", 0.6677, 0.1676, 0.0525], ["Ga", 0.8333, 0.4996, 0.0527], ["Ga", 0.9995, 0.8327, 0.0529], ["Ga", 0.0003, 0.3333, 0.0531], ["N", 0.0, 0.5, 0.0658], ["N", 0.1667, 0.8333, 0.0658], ["N", 0.0, 0.0, 0.0658], ["N", 0.1667, 0.3333, 0.0658], ["N", 0.3333, 0.6667, 0.0658], ["N", 0.3333, 0.1667, 0.0658], ["N", 0.5, 0.5, 0.0658], ["N", 0.6667, 0.8333, 0.0658], ["N", 0.5, 0.0, 0.0658], ["N", 0.6667, 0.3333, 0.0658], ["N", 0.8333, 0.6667, 0.0658], ["N", 0.8333, 0.1667, 0.0658], ["Ga", 0.0, 0.5, 0.1056], ["Ga", 0.1667, 0.8333, 0.1056], ["Ga", 0.0, 0.0, 0.1056], ["Ga", 0.1667, 0.3333, 0.1056], ["Ga", 0.3333, 0.6667, 0.1056], ["Ga", 0.3333, 0.1667, 0.1056], ["Ga", 0.5, 0.5, 0.1056], ["Ga", 0.6667, 0.8333, 0.1056], ["Ga", 0.5, 0.0, 0.1056], ["Ga", 0.6667, 0.3333, 0.1056], ["Ga", 0.8333, 0.6667, 0.1056], ["Ga", 0.8333, 0.1667, 0.1056], ["N", 0.1667, 0.6667, 0.1186], ["N", 0.3333, 1.0, 0.1186], ["N", 0.1667, 0.1667, 0.1186], ["N", 0.3333, 0.5, 0.1186], ["N", 0.5, 0.8333, 0.1186], ["N", 0.5, 0.3333, 0.1186], ["N", 0.6667, 0.6667, 0.1186], ["N", 0.8333, 1.0, 0.1186], ["N", 0.6667, 0.1667, 0.1186], ["N", 0.8333, 0.5, 0.1186], ["N", 0.0, 0.8333, 0.1186], ["N", 1.0, 0.3333, 0.1186], ["Ga", 0.1667, 0.6667, 0.1584], ["Ga", 0.3333, 1.0, 0.1584], ["Ga", 0.1667, 0.1667, 0.1584], ["Ga", 0.3333, 0.5, 0.1584], ["Ga", 0.5, 0.8333, 0.1584], ["Ga", 0.5, 0.3333, 0.1584], ["Ga", 0.6667, 0.6667, 0.1584], ["Ga", 0.8333, 1.0, 0.1584], ["Ga", 0.6667, 0.1667, 0.1584], ["Ga", 0.8333, 0.5, 0.1584], ["Ga", 0.0, 0.8333, 0.1584], ["Ga", 1.0, 0.3333, 0.1584], ["N", 0.0, 0.5, 0.1714], ["N", 0.1667, 0.8333, 0.1714], ["N", 0.0, 0.0, 0.1714], ["N", 0.1667, 0.3333, 0.1714], ["N", 0.3333, 0.6667, 0.1714], ["N", 0.3333, 0.1667, 0.1714], ["N", 0.5, 0.5, 0.1714], ["N", 0.6667, 0.8333, 0.1714], ["N", 0.5, 0.0, 0.1714], ["N", 0.6667, 0.3333, 0.1714], ["N", 0.8333, 0.6667, 0.1714], ["N", 0.8333, 0.1667, 0.1714], ["Ga", 0.0, 0.5, 0.2112], ["Ga", 0.1667, 0.8333, 0.2112], ["Ga", 0.0, 0.0, 0.2112], ["Ga", 0.1667, 0.3333, 0.2112], ["Ga", 0.3333, 0.6667, 0.2112], ["Ga", 0.3333, 0.1667, 0.2112], ["Ga", 0.5, 0.5, 0.2112], ["Ga", 0.6667, 0.8333, 0.2112], ["Ga", 0.5, 0.0, 0.2112], ["Ga", 0.6667, 0.3333, 0.2112], ["Ga", 0.8333, 0.6667, 0.2112], ["Ga", 0.8333, 0.1667, 0.2112], ["N", 0.1667, 0.6667, 0.2242], ["N", 0.3333, 1.0, 0.2242], ["N", 0.1667, 0.1667, 0.2242], ["N", 0.3333, 0.5, 0.2242], ["N", 0.5, 0.8333, 0.2242], ["N", 0.5, 0.3333, 0.2242], ["N", 0.6667, 0.6667, 0.2242], ["N", 0.8333, 1.0, 0.2242], ["N", 0.6667, 0.1667, 0.2242], ["N", 0.8333, 0.5, 0.2242], ["N", 0.0, 0.8333, 0.2242], ["N", 1.0, 0.3333, 0.2242], ["H", 0.3333, 1.0, 0.245], ["H", 0.1667, 0.1667, 0.245], ["H", 0.3333, 0.5, 0.245], ["H", 0.5, 0.8333, 0.245], ["H", 0.6667, 0.6667, 0.245], ["H", 0.6667, 0.1667, 0.245], ["H", 0.8333, 0.5, 0.245], ["H", 0.0, 0.8333, 0.245], ["H", 1.0, 0.3333, 0.245], ["O", 0.8365, 0.0216, 0.6541], ["O", 0.2381, 0.6311, 0.8626], ["O", 0.6752, 0.2388, 0.6579], ["Ta", 0.5103, 0.1181, 0.6792], ["O", 0.3363, 0.0332, 0.9224], ["O", 0.5159, 0.2795, 0.8334], ["O", 0.7105, 0.3481, 0.6063], ["Ta", 0.5049, 0.1645, 0.938], ["O", 0.0096, 0.5132, 0.6089], ["Ta", 0.6749, 0.8921, 0.6723], ["O", 0.3485, 0.96, 0.6525], ["O", 0.1199, 0.7271, 0.7039], ["Ta", 0.304, 0.3246, 0.9328], ["Ta", 0.093, 0.7073, 0.8619], ["O", 0.376, 0.4097, 0.8975], ["O", 0.5077, 0.3078, 0.7604], ["O", 0.9851, 0.8487, 0.7302], ["Ta", 0.6411, 0.5134, 0.9414], ["O", 0.0309, 0.8424, 0.8622], ["Ta", 0.9142, 0.6157, 0.7962], ["O", 0.9788, 0.031, 0.6063], ["O", 0.2573, 0.0542, 0.7445], ["O", 0.9695, 0.6068, 0.8315], ["Ta", 0.997, 0.2222, 0.8401], ["O", 0.3723, 0.6795, 0.9602], ["Ta", 0.0825, 0.008, 0.8822], ["O", 0.6565, 0.858, 0.9626], ["O", 0.7436, 0.5034, 0.9113], ["O", 0.342, 0.6614, 0.6077], ["O", 0.3997, 0.6515, 0.898], ["O", 0.1968, 0.4454, 0.7588], ["Zn", 0.3357, 0.5056, 0.7289], ["O", 0.3278, 0.6458, 0.7065], ["Ta", 0.6796, 0.247, 0.8251], ["O", 0.3605, 0.937, 0.7032], ["O", 0.299, 0.1368, 0.8013], ["O", 0.0741, 0.3479, 0.869], ["O", 0.335, 0.3575, 0.7089], ["O", 0.4617, 0.7954, 0.6541], ["O", 0.3972, 0.2002, 0.6622], ["O", 0.6053, 0.0096, 0.6834], ["O", 0.4815, 0.3242, 0.9255], ["O", 0.523, 0.8976, 0.9116], ["O", 0.6382, 0.3419, 0.9626], ["O", 0.2289, 0.8322, 0.8305], ["O", 0.0317, 0.0017, 0.9648], ["Zn", 0.4416, 0.1276, 0.776], ["Ta", 0.3825, 0.8674, 0.8115], ["O", 0.3357, 0.4993, 0.6494], ["O", 0.6353, 0.7071, 0.658], ["O", 0.2601, 0.1182, 0.8642], ["Zn", 0.8016, 0.7536, 0.718], ["O", 0.7287, 0.8608, 0.7049], ["Ta", 0.2235, 0.0595, 0.6455], ["O", 0.6064, 0.6534, 0.9259], ["O", 0.1772, 0.1513, 0.9163], ["O", 0.3323, 0.9204, 0.7794], ["O", 0.5452, 0.0763, 0.8074], ["O", 0.1147, 0.169, 0.8243], ["O", 0.9756, 0.5678, 0.8854], ["O", 0.5326, 0.2127, 0.7098], ["Ta", 0.2816, 0.7534, 0.6869], ["Ta", 0.3257, 0.2367, 0.834], ["O", 0.1312, 0.3207, 0.6075], ["O", 0.9654, 0.0684, 0.8695], ["Ta", 0.5234, 0.761, 0.9365], ["O", 0.3182, 0.1652, 0.9622], ["O", 0.5144, 0.5067, 0.6079], ["O", 0.2781, 0.1043, 0.6091], ["O", 0.8386, 0.192, 0.609], ["Ta", 0.8019, 0.3864, 0.8958], ["O", 0.0722, 0.8624, 0.6449], ["Zn", 0.3163, 0.3465, 0.6712], ["O", 0.0299, 0.4949, 0.9637], ["Zn", 0.1648, 0.4832, 0.6322], ["O", 0.8823, 0.5263, 0.6514], ["O", 0.4613, 0.4654, 0.9624], ["O", 0.4906, 0.9764, 0.6046], ["O", 0.6198, 0.795, 0.6069], ["O", 0.7819, 0.6292, 0.9648], ["O", 0.172, 0.3226, 0.9634], ["Ta", 0.3994, 0.811, 0.8808], ["O", 0.186, 0.6764, 0.6511], ["O", 0.2506, 0.8408, 0.8858], ["O", 0.0313, 0.5693, 0.7753], ["O", 0.6443, 0.2179, 0.9112], ["O", 0.7744, 0.382, 0.8006], ["Ta", 0.1622, 0.5186, 0.7876], ["O", 0.1908, 0.8001, 0.6056], ["Ta", 0.6073, 0.5043, 0.7585], ["Zn", 0.3859, 0.239, 0.7258], ["O", 0.8812, 0.197, 0.9634], ["O", 0.1851, 0.4097, 0.9181], ["O", 0.7131, 0.5651, 0.7278], ["O", 0.0108, 0.8019, 0.7904], ["O", 0.1662, 0.8426, 0.9638], ["O", 0.0322, 0.8904, 0.9137], ["Ta", 0.0096, 0.6813, 0.6301], ["O", 0.8123, 0.1718, 0.8299], ["O", 0.0738, 0.3832, 0.8142], ["O", 0.3272, 0.4088, 0.8465], ["O", 0.9182, 0.3329, 0.9134], ["O", 0.5157, 0.0473, 0.9642], ["Ta", 0.2676, 0.4715, 0.8788], ["O", 0.7337, 0.5914, 0.7879], ["O", 0.8859, 0.6829, 0.6056], ["O", 0.1437, 0.1788, 0.6514], ["O", 0.3295, 0.6813, 0.8], ["O", 0.7495, 0.3314, 0.8603], ["O", 0.4867, 0.8836, 0.8476], ["Ta", 0.1577, 0.9782, 0.9433], ["Ta", 0.9825, 0.1635, 0.6302], ["Ta", 0.8231, 0.3464, 0.6342], ["O", 0.4877, 0.5698, 0.7561], ["Ta", 0.0213, 0.3485, 0.945], ["O", 0.1683, 0.0181, 0.6874], ["Zn", 0.1671, 0.9708, 0.7812], ["Ta", 0.1612, 0.9166, 0.7165], ["O", 0.9808, 0.3267, 0.6494], ["Ta", 0.3609, 0.8366, 0.6256], ["Ta", 0.5032, 0.6377, 0.6297]]}, "definitions": "The barrier for holes is the channel's valence edge less the insulator's, and that for electrons is the insulator's conduction edge less the channel's. By our own rule, the glass's valence edge passes over one filled level for every 20 anions, which in oxides usually puts it 0.2 to 0.7 eV under the highest, and with nitrogen can put it further. Its conduction edge passes over up to as many empty levels that are spread over fewer than ten atoms.", "run_times": ["r²SCAN and HSE06 on the channel's crystal (4 atoms): 11 s on 16 vCPUs (Intel Xeon).", "melt, quench and vibrations of the glass with PET-MAD, 6 runs (96 atoms): 1,755 to 1,874 s each on 4 vCPUs (AMD EPYC).", "r²SCAN relaxation of the glass in the DFT code, 6 runs (96 atoms): 202 to 1,377 s each on 16 vCPUs (Intel Xeon).", "levels of the glass in the DFT code, once with HSE06 and twice with dielectric-dependent PBE0, 6 runs (96 atoms): 264 to 570 s each on 16 vCPUs (Intel Xeon).", "melt and quench of the insulator on the channel with PET-MAD, 10 runs (289 atoms): 1,245 to 1,993 s each on 16 vCPUs (AMD EPYC).", "r²SCAN relaxation of the stack in the DFT code, 10 runs (379 atoms): 379 to 1,254 s each on 16 vCPUs (Intel Xeon)."]}